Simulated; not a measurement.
{"formula": "Ag2NiTi2S6", "space_group": "P-31m", "property": "band gap", "method": {"name": "HSE06, without phonons or spin–orbit coupling", "program": "dft", "known_error": "In our tests on 44 magnetic insulators of 3d metals, HSE06 missed the measured gap, mostly an edge of absorption, by 0.7 eV on average, and was usually too wide."}, "notes": ["Whether the gap is direct is judged in the zone of the magnetic cell, which is twice as large as the crystal's primitive cell and folds its bands.", "HSE06 can open a false gap in a magnetic chalcogenide, pnictide or intermetallic compound of V, Cr, Fe, Co or Ni that is really a metal, or make a real gap far too wide: in one of our tests three times the measured one.", "The remaining notes are on the crystal's structure and ground state.", "r²SCAN's large moments can open a gap in a chalcogenide or pnictide of Fe, Co or Ni that is really a metal, as FeSe is, though a real gap may also be over twice as wide.", "r²SCAN can choose the wrong magnetic order, or give one to a crystal that really has none."], "structure": {"cell": {"a": 6.045, "c": 6.404}, "sites": [["Ag", "2c", "1/3", "2/3", 0], ["Ni", "1b", 0, 0, 0.5], ["Ti", "2d", "1/3", "2/3", 0.5], ["S", "6k", 0.329, 0, 0.2867]], "relaxed_in": "r²SCAN", "starting_structure": "a calculated one from the Alexandria database"}, "values": {"band_gap_eV": 1.17, "gap_type": "indirect", "least_direct_gap_eV": 1.51}, "ground_state": {"method": "r²SCAN", "program": "dft", "energy_above_hull_meV_per_atom": 36, "band_gap_eV": 0.67, "magnetic_order": "antiferromagnetic"}, "run_times": {"this_property": ["HSE06 single point with band energies (22 atoms, 32 k-points, bands at 4 k-points, spin-polarised): 2.0 min on 16 vCPUs (AMD EPYC)."]}}